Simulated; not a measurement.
{"formula": "Al4TiO8", "space_group": "C2/m", "property": "Seebeck coefficient against doping and temperature", "of": {"carriers": "electrons"}, "method": {"name": "Boltzmann equation at a constant relaxation time, on r²SCAN's bands with spin–orbit coupling", "program": "The DFT code and BoltzTraP2 26.3.1"}, "notes": ["BoltzTraP2 interpolated the bands from 275 k-points that symmetry leaves distinct, and misses further points near the edges by about 1 meV.", "Each mass is that of one parabolic band with as many electrons and the same conductivity or Seebeck coefficient.", "While one sign of carrier conducts, the coefficient depends on how the relaxation time changes with energy, and not on its length. The second set of values has scattering in proportion to the density of states, which in doped crystals missed measurements by more, nearly always falling short, and sometimes had the wrong sign.", "The highest power factor is sought among the dopings of 10¹⁷ to 10²¹ per cm³ that give the coefficient the carriers' own sign, and leave the Fermi level within 0.5 eV of the gap.", "Doping only moves the Fermi level in the static crystal's bands, which is crude at 10²¹ per cm³. Phonon drag and polarons are left out, and whether the crystal can be so doped or so heated isn't calculated.", "The remaining notes are on the crystal's structure and ground state.", "The gap in r²SCAN is typically 20 to 30% too narrow, by our tests."], "caution": "Some of these results are doubtful; see the notes after them.", "structure": {"cell": {"a": 11.724, "b": 2.935, "c": 9.248, "beta": 123.82}, "sites": [["Al", "4i", 0.238, 0, 0.6323], ["Al", "4i", 0.4631, 0, 0.2892], ["Ti", "2a", 0, 0, 0], ["O", "4i", 0.1047, 0, 0.6846], ["O", "4i", 0.1702, 0, 0.2259], ["O", "4i", 0.3564, 0, 0.5435], ["O", "4i", 0.439, 0, 0.0834]], "relaxed_in": "r²SCAN", "starting_structure": "a calculated one, made by putting other elements into a structure from the Materials Project or the Crystallography Open Database and relaxing it with the learned potential PET-OMat"}, "values": {"net_doping_per_cm3": [1e+18, 1e+19, 1e+20, 1e+21], "seebeck_coefficient_microvolt_per_K": {"300 K": [-703, -505, -306, -99], "600 K": [-738, -539, -340, -132], "900 K": [-755, -556, -357, -150]}, "seebeck_coefficient_with_scattering_by_density_of_states_microvolt_per_K": {"300 K": [-726, -528, -332, -133], "600 K": [-770, -572, -372, -163], "900 K": [-784, -586, -386, -177]}, "seebeck_coefficient_by_axis_microvolt_per_K": {"best conducting": {"300 K": [-705, -506, -307, -100], "600 K": [-738, -540, -341, -133], "900 K": [-755, -557, -358, -150]}, "second": {"300 K": [-627, -429, -228, -5], "600 K": [-658, -460, -259, -40], "900 K": [-676, -477, -277, -60]}, "third": {"300 K": [-625, -427, -226, -9], "600 K": [-660, -461, -261, -44], "900 K": [-678, -480, -280, -66]}}, "conductivity_over_relaxation_time_1e18_per_ohm_m_s": {"300 K": [0.012, 0.12, 1.2, 12], "600 K": [0.011, 0.11, 1.1, 11], "900 K": [0.011, 0.11, 1.1, 10]}, "conductivity_over_relaxation_time_by_axis_1e18_per_ohm_m_s": {"best conducting": {"300 K": [0.036, 0.36, 3.6, 35], "600 K": [0.034, 0.34, 3.4, 33], "900 K": [0.032, 0.32, 3.2, 31]}, "second": {"300 K": [0.00058, 0.0058, 0.054, 0.24], "600 K": [0.00029, 0.0029, 0.028, 0.16], "900 K": [0.00019, 0.0019, 0.018, 0.12]}, "third": {"300 K": [0.00013, 0.0013, 0.012, 0.055], "600 K": [6.7e-05, 0.00067, 0.0064, 0.037], "900 K": [4.4e-05, 0.00044, 0.0042, 0.027]}}, "fermi_level_above_the_conduction_band_bottom_eV": {"300 K": [-0.16, -0.1, -0.04, 0.05], "600 K": [-0.35, -0.23, -0.11, 0.04], "900 K": [-0.55, -0.37, -0.19, 0.02]}, "conductivity_mass_in_electron_masses": {"300 K": [2.3, 2.3, 2.3, 2.4], "600 K": [2.5, 2.5, 2.5, 2.6], "900 K": [2.6, 2.6, 2.6, 2.7]}, "seebeck_mass_in_electron_masses": {"300 K": [5.1, 5.1, 4.9, 3.6], "600 K": [3.3, 3.3, 3.2, 2.6], "900 K": [2.5, 2.5, 2.5, 2.0]}, "highest_power_factor_over_relaxation_time_1e10_W_per_m_K2_s": {"300 K": 16, "600 K": 22, "900 K": 25}, "doping_at_that_power_factor_per_cm3": {"300 K": 4e+20, "600 K": 6e+20, "900 K": 7e+20}, "seebeck_coefficient_at_that_power_factor_microvolt_per_K": {"300 K": -184, "600 K": -186, "900 K": -190}, "gap_of_these_bands_eV": 2.91}, "ground_state": {"method": "r²SCAN", "program": "dft", "energy_above_hull_meV_per_atom": 21, "magnetic_order": "none"}, "notes_on_the_results": {"notes": ["The bands have a gap of 2.91 eV, against a gap of 2.91 eV without spin–orbit coupling.", "Within 0.3 eV of their bottom, the conduction bands have minima at the zone-boundary point k = (1, 0, 0) (one valley). Here k is in the reciprocal axes of the conventional cell. Valleys with a barrier of under 15 meV between them count as one.", "The values without an axis are for grains of all orientations side by side. In so low a symmetry the axes are the conductivity's principal ones, which are found anew at each doping and temperature. It can conduct under 5% as well along the second and along the third as it does at best, so the coefficient there is of little use."], "on_the_method": {"known_error": "In our only tests with gaps over 1 eV in r²SCAN, on three oxides and TiCoSb, whose gaps reach 2.2 eV, it fell short of all 14 measured coefficients, typically by a third."}}, "run_times": {"this_property": ["r²SCAN+SOC single point with band energies, 3 runs (13 atoms, 80 k-points): from 11 s (bands at 185 k-points) to 15 s (bands at 88 k-points) on 16 vCPUs (AMD EPYC), summing to 37 s.", "BoltzTraP2, band interpolation and Boltzmann transport (13 atoms, 9 bands, 275 irreducible k-points): 6 s on 4 vCPUs (Intel Xeon).", "BoltzTraP2, band interpolation and search for valleys (13 atoms, 9 bands, 275 irreducible k-points): 4 s on 4 vCPUs (Intel Xeon).", "Together these used 11 vCPU-minutes."]}}